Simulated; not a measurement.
{"formula": "TiTa3", "space_group": "Fm-3m", "property": "magnetic moments under pressure", "method": {"name": "r²SCAN, from cells of slightly less and more volume with the shape and atoms relaxed, at 0 K", "program": "dft", "known_error": "In our tests of r²SCAN on three strongly magnetic metals, the net moment's fall with pressure was within 12% of the measured one in two of them, but three times too small in YFe₂, and in 29 crystals whose d ln m/d ln V was 1 or more, another meta-GGA found no magnetic order in half, and typically differed by a factor of two in the rest."}, "notes": ["The values leave out spin–orbit coupling.", "The remaining notes are on the crystal's structure and ground state.", "r²SCAN can give a metal moments that are too large, or that the real one lacks, and can choose the wrong order."], "values": {"log_moment_slope_with_log_volume": 5.12, "hydrostatic_bulk_modulus_GPa": 167}, "structure": {"cell": {"a": 6.587}, "sites": [["Ti", "4a", 0, 0, 0], ["Ta", "4b", 0.5, 0.5, 0.5], ["Ta", "8c", 0.25, 0.25, 0.25]], "relaxed_in": "r²SCAN", "starting_structure": "a calculated one from the Open Quantum Materials Database"}, "ground_state": {"method": "r²SCAN", "program": "dft", "energy_above_hull_meV_per_atom": 62, "magnetic_order": "ferromagnetic"}, "notes_on_the_results": {"notes": ["With 2% less and more volume (steps of 0.02 in ln V), and the shape and atoms relaxed, in the same magnetic order, the pressure changes by +3.47 and −3.22 GPa, which is a bulk modulus of 167 GPa.", "The integral of the spin density's size, which is 0.43 μB per atom, changes by −10.35% when squeezed and by +10.13% when stretched, so d ln m/d ln V is 5.12. The net moment changes by −0.077 and +0.068 μB per formula unit."]}, "run_times": {"this_property": ["r²SCAN relaxation in a fixed cell, 3 runs (4 atoms, 14×14×14 k-mesh, spin-polarised, 1 step): 9 to 10 s each on 16 vCPUs, summing to 28 s."]}}